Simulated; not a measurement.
{"formula": "CrRu2Ir", "space_group": "P4/mmm", "property": "Mössbauer parameters", "of": {"nucleus": "193Ir"}, "method": {"name": "r²SCAN", "program": "dft", "known_error": "These runs use the DFT code's usual PAW data, as the ground state did."}, "notes": ["The hyperfine field rests on the calculated magnetic order, leaves out its orbital and dipolar parts, which can be as large, and isn't given as a value. It has hardly been tested at this nucleus, and may be several times off.", "Spin–orbit coupling is left out, which can move the gradients at and beside Ir. In our tests it moved some heavy elements' by next to nothing, and Bi's in Bi₂Se₃ by over half.", "The gradients are those of the magnetic state, whose order, uneven filling of the orbitals or slight distortion can give a site a gradient or an asymmetry that the structure's symmetry forbids.", "The remaining notes are on the crystal's structure and ground state.", "r²SCAN puts the magnetic metals Cr, Fe and Co too low in energy beside many of their compounds, so one that has been made can seem unstable, most of all where that element is among its competing phases.", "The magnetic orders were compared without spin–orbit coupling, which is strong on Ru, and can change which is lowest.", "r²SCAN can give a metal moments that are too large, or that the real one lacks, and can choose the wrong order."], "values": {"sites": {"Ir": {"isomer_shift_mm_per_s": 1.31, "quadrupole_splitting_mm_per_s": -0.93, "Vzz_1e21_V_per_m2": -6.0, "asymmetry": 0, "Vzz_axis": "along c", "contact_hyperfine_field_T": null}}}, "structure": {"cell": {"a": 3.782, "c": 3.819}, "sites": [["Cr", "1a", 0, 0, 0], ["Ru", "2e", 0, 0.5, 0.5], ["Ir", "1c", 0.5, 0.5, 0]], "relaxed_in": "r²SCAN", "starting_structure": "a calculated one from the Alexandria database"}, "ground_state": {"method": "r²SCAN", "program": "dft", "energy_above_hull_meV_per_atom": 87, "magnetic_order": "ferrimagnetic"}, "notes_on_the_results": {"notes": ["The parameters are for atoms at rest. Velocities are for the γ ray of 73 keV. The splitting has the sign of eQVzz, for the ground level's tabulated quadrupole moment Q of +751 mb (Stone, IAEA, INDC(NDS)-0833, 2021).", "At Ir the calculation gives a contact hyperfine field of −35.6 T, counted as positive along the crystal's net spin moment.", "By Löwdin's projections in the DFT code, Ir's d orbitals hold 7.87 electrons, and dxy + dx²−y² − (dxz + dyz)/2 − dz² is +0.05, with z along the axis of Vzz. These counts move charge from anions to cations, so they compare only between sites with like neighbours, and to about 0.03 electron. A positive imbalance makes Vzz more positive, but uneven p orbitals, which aren't counted, often outweigh it.", "The isomer shift is against Ir metal, from the density at the nucleus by a straight line that is fitted to the measured shifts of 7 sites. So few sites make the known error itself unsure, and five of them are complex ions, which we calculated in salts of our own choice."]}, "run_times": {"this_property": ["r²SCAN single point with electric field gradients (4 atoms, 17,640 k-points, spin-polarised): 31 s on 16 vCPUs (AMD EPYC).", "r²SCAN single point with electric field gradients on a coarser k-mesh as a check (4 atoms, 6,750 k-points, spin-polarised): 3.4 min on 4 vCPUs (Intel Xeon).", "r²SCAN single point (4 atoms, 3,920 k-points, spin-polarised): 42 s on 4 vCPUs (AMD EPYC).", "Together these used 25 vCPU-minutes."]}}